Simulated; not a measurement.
{"formula": "ZrMo2", "space_group": "Fd-3m", "property": "the elastic constants, and the bulk, shear and Young's moduli", "method": {"name": "small strains, starting from the crystal as relaxed in BLYP", "program": "our DFT code", "run_in": "BLYP", "as_run": ["Our DFT code strained the relaxed crystal, in BLYP."], "in_general": "The cell is strained slightly along each independent direction, its atoms are relaxed, and the elastic constants are read from the stresses, in the ground state's own method and magnetic order. The moduli are Hill's means for a dense polycrystal at 0 K. They say how a perfect crystal gives at first, and nothing of when it yields or breaks. Our DFT code, VASP or ABINIT gives the forces and stresses, and our own scripts fit the constants to them. Outside our DFT code they also relax the atoms, and they correct VASP's stress for its cutoff."}, "notes": ["Our DFT code strained the relaxed crystal, in BLYP."], "structure": {"origin_choice": 2, "cell": {"a": 7.701}, "sites": [["Zr", "8a", 0.125, 0.125, 0.125], ["Mo", "16d", 0.5, 0.5, 0.5]], "relaxed_in": "BLYP", "starting_structure": "a measured one from the Crystallography Open Database"}, "values": {"bulk_modulus_in_GPa": 174, "shear_modulus_in_GPa": 46, "Young's_modulus_in_GPa": 127}, "notes_on_the_results": {"notes": ["Elastic constants in GPa (atoms relaxed under strains of about 2%): C₁₁ = 224, C₁₂ = 148, C₄₄ = 52.5.", "A polycrystal, by Hill's mean: bulk modulus 174 GPa, shear modulus 46.0 GPa, Young's modulus 127 GPa, Poisson's ratio 0.38."]}, "run_times": {"this_calculation": ["Our DFT code, BLYP relaxation in a fixed cell for the elastic constants, 2 runs (6 atoms, 13×13×13 k-mesh, 3 steps): 10 to 11 s each on 16 vCPUs (AMD EPYC)."]}}